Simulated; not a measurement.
{"formula": "CsLiPbSe2", "space_group": "C2/m", "property": "orbital make-up of the electronic states", "method": {"name": "r²SCAN+rVV10, with Löwdin's projections of the states", "program": "our DFT code", "known_error": "In our tests on 61 crystals, our DFT code and VASP agreed within 0.05 eV on a centre and 1 point on a share nine times in ten, but another choice of orbitals often changes a share by 10 to 60% of itself, and typically moves a centre by 0.1 eV, or by 0.3 for an early metal's d and 0.7 for a metal's p."}, "notes": ["Our DFT code projects the states on free atoms' orbitals, made orthogonal by Löwdin's method, and our own script averages over energy, so counts and shares are approximate.", "A shell's centre is the mean energy of the middle 80% of its filled states, over all its element's atoms, and its marks are the means around their 10% and 90% points. Its count includes its share of the bonds, so a formally empty shell has one too.", "Energies are from the valence-band top, and states are counted down to −17 eV. A shell may have gaps between its marks, so its centre is a mean and needn't be a level. Weight in a distant band can pull a mark far out, and the centre too.", "The shares of the highest filled and the lowest empty state are means over any states that are degenerate with them. Those within 0.3 eV can differ, since a flatter band nearby can outweigh that state.", "The rest of the states lies in shells that aren't named, such as most elements' outer s, or in no orbital, as between the atoms. Most metals' empty p shells aren't projected on, so their neighbours' counts and shares take in part of that weight.", "The empty d shell of Cs isn't projected on, so the other atoms' shares take in part of that weight.", "These states are calculated without spin–orbit coupling, which would split Cs 5p, Pb 6p and Se 4p.", "The remaining notes are on the crystal's structure and ground state.", "Without spin–orbit coupling, the gap in r²SCAN+rVV10 of a compound of Pb, Bi or Po can be far wider than the real one, as it is in PbTe and Bi₂Te₃.", "With spin–orbit coupling a gap in r²SCAN+rVV10 is usually too narrow, so it needn't be nearer the real one than the gap without."], "caution": "The crystal's structure or ground state is in some doubt; see the notes after the results.", "structure": {"cell": {"a": 15.269, "b": 4.474, "c": 9.86, "beta": 90.69}, "sites": [["Cs", "4i", 0.1616, 0, 0.1815], ["Li", "4i", 0.1937, 0, 0.5654], ["Pb", "4i", 0.4468, 0, 0.2874], ["Se", "4i", 0.1515, 0, 0.8194], ["Se", "4i", 0.3624, 0, 0.5313]], "relaxed_in": "r²SCAN+rVV10", "starting_structure": "a calculated one from the Alexandria database"}, "values": {"filled_shells": {"Cs 5p": {"electrons_per_atom": 6.0, "centre_eV": -8.48, "lower_mark_eV": -8.7, "upper_mark_eV": -8.2}, "Pb 6s": {"electrons_per_atom": 1.9, "centre_eV": -7.19, "lower_mark_eV": -10.0, "upper_mark_eV": -2.4}, "Pb 6p": {"electrons_per_atom": 1.8, "centre_eV": null, "lower_mark_eV": null, "upper_mark_eV": -1.1}, "Se 4p": {"electrons_per_atom": 5.0, "centre_eV": -1.53, "lower_mark_eV": -3.3, "upper_mark_eV": -0.4}}, "shares_within_0.3_eV_of_the_valence_band_top_percent": {"Se 4p": 83, "Pb 6s": 9, "Pb 6p": 4, "the rest": 4}, "shares_within_0.3_eV_of_the_conduction_band_bottom_percent": {"Pb 6p": 60, "Se 4p": 7, "Pb 6s": 2, "the rest": 30}, "shares_of_the_highest_filled_state_percent": {"Se 4p": 82, "Pb 6s": 11, "Pb 6p": 5, "the rest": 3}, "shares_of_the_lowest_empty_state_percent": {"Pb 6p": 64, "Se 4p": 3, "Pb 6s": 1, "the rest": 32}}, "ground_state": {"method": "r²SCAN+rVV10", "program": "our DFT code", "energy_above_hull_meV_per_atom": 28, "magnetic_order": "none"}, "notes_on_the_results": {"notes": ["Part of Pb 6p lies far down, among the s bands, which pull its lower mark down to −10.1 eV, and can pull its centre too, which comes out at −2.77 eV, so neither is given as a value.", "The highest energy at which Cs 5p holds most of the states is −8.29 eV, and the next band begins 0.50 eV above that.", "The remaining notes are on the crystal's structure and ground state.", "The crystal's strongest bonds, judged by their lengths, formed layers before its relaxation, and now form a three-dimensional network."]}, "run_times": {"this_property": ["Our DFT code, r²SCAN+rVV10 single point with density of states (10 atoms, 108 k-points, 1,014-point k-mesh for the density of states): 53 s on 16 vCPUs (Intel Xeon)."]}}